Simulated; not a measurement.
{"formula": "Ba3Lu2O7", "space_group": "I4/mmm", "property": "surface energy and work function", "of": {"face": "(1 0 5)", "terminations": ["BaLu2O2, with Ba at 0.24 Å beneath it as cut", "Ba, with 5 O at 1.29 Å beneath it as cut"]}, "method": {"name": "r²SCAN on a slab", "program": "dft", "known_error": "In our r²SCAN tests on four faces of Fe and Ni, work functions were 0.25 to 1.0 eV too low, and Fe's mean surface energy matched measurement; other magnets' are untested."}, "notes": ["The slab was started in the crystal's magnetic order, and no other was tried at the face.", "The surface stress is rough: in our test on one face of a metal, it went from 0.8 to 1.9 N/m with the mesh and the thickness.", "The cut breaks 21.4 Ba–O (2.59 to 3.04 Å) and 6.1 Lu–O (2.14 to 2.16 Å) bonds per nm², for the two new faces together.", "The slab's two sides differ, so its energy and stress are their means, and any pair of numbers is in the order of the terminations.", "The slab is bare and stoichiometric. A learned potential (PET-OMat) chose its cut and starting positions, from which r²SCAN relaxed it, with its middle held. A reconstruction may have been missed, and no other thickness was tried.", "The remaining notes are on the crystal's structure and ground state.", "r²SCAN can give a metal moments that are too large, or that the real one lacks, and can choose the wrong order."], "caution": "Some of these results are doubtful; see the notes after them.", "values": {"mean_surface_energy_J_per_m2": 0.78, "work_function_eV": [3.94, 3.95], "mean_tensile_surface_stress_averaged_over_directions_N_per_m": 0.1, "outer_atoms_move_out_from_slab_middle_A": [{"O": {"least": 0.28, "greatest": 0.54}, "Lu": {"least": -0.19, "greatest": 0.0}, "Ba": -0.3}, {"Ba": -0.16}]}, "structure": {"cell": {"a": 4.283, "c": 21.842}, "sites": [["Ba", "2a", 0, 0, 0], ["Ba", "4e", 0, 0, 0.1843], ["Lu", "4e", 0, 0, 0.4019], ["O", "2b", 0, 0, 0.5], ["O", "4e", 0, 0, 0.3031], ["O", "8g", 0, 0.5, 0.0976]], "relaxed_in": "r²SCAN", "starting_structure": "a calculated one from the Alexandria database", "slab": {"atoms": 48, "thickness_A": 12.2, "surface_cell": {"a": 4.28, "b": 15.44, "gamma": 98.0}}}, "ground_state": {"method": "r²SCAN", "program": "dft", "energy_above_hull_meV_per_atom": 71, "magnetic_order": "ferromagnetic", "kind_of_order_is_decided_in_this_method": false}, "notes_on_the_results": {"notes": ["Relaxing forms new O–O bonds of 1.33 Å.", "It moves O atoms by up to 1.3 Å, so the values are of a face that has rearranged, and may no longer end as it was cut.", "Another cut of this face gives 0.83 J/m², as the mean of its two sides.", "The remaining notes are on the crystal's structure and ground state.", "The magnetic order is undecided, since the lowest states are too close to rank with confidence.", "Its largest moments lie on anions, and r²SCAN could have missed a gap that needs a distortion, or an order of the orbitals or charges.", "The crystal's carriers and moments are those of holes in its anions' p bands. A functional without exact exchange spreads such holes too far, and so can a hybrid on the same symmetric structure. A real crystal would probably trap them, on single anions or in bonds between two, and not be a magnetic metal."]}, "run_times": {"this_property": ["The learned potential PET-OMat, first guess at the structure, which DFT may not use (12 atoms): 8 s on 4 vCPUs (AMD EPYC).", "The learned potential PET-OMat, screening and relaxations of candidate slabs, 4 runs: from 67 s (at most 96 atoms, 1 face) to 6.0 min (at most 96 atoms, 13 faces) on 16 vCPUs, summing to 11 min.", "r²SCAN relaxation in a fixed cell, 5 runs (spin-polarised, cell with vacuum): from 57 s (12 atoms, 81 k-points, 6 steps) to 17 min (48 atoms, 27 k-points, 14 steps) on 16 vCPUs, summing to 40 min.", "r²SCAN single point, 9 runs (spin-polarised): from 35 s (12 atoms, 1,014 k-points) to 11 min (48 atoms, 52 k-points, cell with vacuum) on 16 vCPUs, summing to 43 min.", "r²SCAN single point with band energies (12 atoms, 169 k-points, bands at 34 k-points, spin-polarised, cell with vacuum): 62 s on 16 vCPUs (Intel Xeon).", "Together these used 25 vCPU-hours.", "These runs were for 5 cuts of its faces together."]}}